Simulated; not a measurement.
{"formula": "Y2PdAu3Al4", "space_group": "P-4m2", "property": "optical response and colour of a metal", "method": {"name": "r²SCAN", "program": "dft", "known_error": "In our tests on 21 metals, its reflectance near 633 nm missed the measured one by 4 percentage points in the median, but by 19 to 28 in copper, TiN and AuAl₂, and in an earlier test by 38 in VN."}, "notes": ["The spectrum is that of independent particles, without local fields or spin–orbit coupling. The free electrons' damping isn't calculated, but taken as 0.1 eV. The transitions between bands are smeared by 0.1 eV, and their lifetimes, which would smooth peaks and dips, are left out.", "A reflectance is a flat surface's at normal incidence, and the colour is that of its mirror reflection in daylight. They and ε are means over polarisations. The film is free-standing and has that mean ε, and the sunlight is AM1.5G. The sphere is far smaller than the wavelength, and a value for a range is a mean over photon energy. The dip is the lowest clear local minimum from 390 to 750 nm, and its place is only rough.", "r²SCAN puts the filled d bands of Au too high, so any transitions from them begin too low, in a true metal by some tenths of an eV.", "The lowest plasmon is taken as the first energy at which ε₁ rises through zero with an ε₂ under 2, or under 5 if that zero is sharp. The strongest peak of energy loss can lie far higher. Over 8 eV ε₁ often grazes zero, so the plasmon can be many eV wide, and another zero could have counted. Its energy hasn't been tested against measurement."], "values": {"unscreened_plasma_energy_of_free_electrons_eV": 5.09, "least_unscreened_plasma_energy_over_polarisations_eV": 3.8, "polarisation_of_plasmon_and_onset": "across c", "lowest_plasmon_eV": 12.6, "interband_onset_eV": null, "reflectance_percent": {"450 nm": 42, "550 nm": 50, "633 nm": 60, "650 nm": 60}, "permittivity_at_633_nm": {"ε1": -6.6, "ε2": 12}, "dip_in_reflectance": {"wavelength_nm": 510, "reflectance_percent": 42}, "interband_ε2": {"0.5 eV": 68, "0.75 eV": 40, "1 eV": 29, "1.25 eV": 22, "1.5 eV": 15, "2 eV": 11, "3 eV": 8.2, "5 eV": 7.3}, "plasmonic_quality_−ε1/ε2_at_633_nm": 0.57, "colour_CIELAB": {"L*": 77, "a*": 7, "b*": 9, "C*": 12}, "sunlight_absorbed_by_an_opaque_piece_percent": 36, "daylight_through_a_10_nm_film_percent": 41, "width_of_hyperbolic_range_eV": 0.0, "absorption_of_a_small_sphere_in_water_um2_per_um3": {"400 to 700 nm": 26, "700 to 1350 nm": 5.6}, "mean_interband_ε2_from_800_to_2500_nm": 32}, "structure": {"cell": {"a": 4.272, "c": 10.5}, "sites": [["Y", "2g", 0, 0.5, 0.2486], ["Pd", "1a", 0, 0, 0], ["Au", "1b", 0.5, 0.5, 0], ["Au", "2g", 0, 0.5, 0.6371], ["Al", "1c", 0.5, 0.5, 0.5], ["Al", "1d", 0, 0, 0.5], ["Al", "2g", 0, 0.5, 0.8729]], "relaxed_in": "r²SCAN", "starting_structure": "a calculated one from the Alexandria database"}, "ground_state": {"method": "r²SCAN", "program": "dft", "energy_above_hull_meV_per_atom": 16, "magnetic_order": "none"}, "notes_on_the_results": {"notes": ["The free electrons' plasma energy is 5.09 eV (5.6 across c and 3.8 along c). The plasmon is given for light polarised across c, where the crystal conducts best. That polarisation's ε₁ first rises through zero at 3.02 eV, but with an ε₂ of 7.8 that is too damped to count as a plasmon. The lowest zero that is sharp, or has little loss, is the plasmon at 12.60 eV.", "Up to 8 eV, the mean ε₂ of the transitions between bands has a local peak of 11 at 4.1 eV. For light polarised across c, the ε₂ of the transitions between bands is already over 1 at 0.3 eV, the lowest energy that is looked at, so no onset is given. A clear window, in which it stays under 1 just above the plasmon, is looked for only where the plasmon lies under 5 eV.", "At 633 nm, by axis, ε is −4.9 + 13i across c and −9.9 + 9.5i along c. Depending on the polarisation, it reflects 56% across c and 68% along c, a contrast of 13 points by the unrounded values.", "Between 0.5 and 5 eV, a small sphere of it in water absorbs with its most prominent peak at 2.28 eV, where its cross-section for each volume is 31 μm² per μm³ and ε is −3.4 + 6.4i for the polarisation that absorbs most. By 5 eV that cross-section has risen further, to 72. The sphere's plasmon needs ε₁ near −3.5 and a small ε₂.", "From 2.46 eV to 2.77 eV, ε₁ is negative for one polarisation and positive for another, and that is the widest of several such stretches. But to count as hyperbolic it has to be larger in size than ε₂ in both, and no such range is 0.05 eV wide. Within that stretch it comes nearest at 2.54 eV, where ε is −1.7 + 11i across c and 0.54 + 8.7i along c."]}, "run_times": {"this_property": ["r²SCAN single point with independent-particle optics (10 atoms, 294 k-points, 147-point k-mesh for the optics, 129 bands, k·p interpolation between the k-points): 83 s on 4 vCPUs (AMD EPYC)."]}}